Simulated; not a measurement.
{"formula": "KInF4", "space_group": "Pnma", "property": "lattice thermal conductivity", "of": {"temperature_K": 300}, "method": {"name": "the phonons' Boltzmann equation with three-phonon, four-phonon and isotope scattering, and wave-like tunnelling between branches, on forces from r²SCAN", "program": "The DFT code, phono3py 4.13 and FourPhonon 1.3, with our own scripts for the force constants", "known_error": "In our tests near 300 K, some in PBEsol, crystals that were too anharmonic for this method or had imaginary modes came out at 0.3 to 4 times the measured value."}, "notes": ["The crystal is taken as perfectly ordered, and any mixing of its elements on one kind of site, as in a solid solution, would usually lower the conductivity, and greatly if their masses differ widely.", "Wavevectors q are in the reciprocal axes of the conventional cell.", "The remaining notes are on the crystal's structure and ground state.", "The gap of a halide in r²SCAN is typically 25 to 35% too narrow, by our tests."], "caution": "Some of these results are doubtful; see the notes after them.", "values": {"conductivity_W_per_m_K": null}, "structure": {"cell": {"a": 12.473, "b": 7.926, "c": 8.183}, "sites": [["K", "4c", 0.0097, 0.25, 0.1225], ["K", "4c", 0.0304, 0.25, 0.6256], ["In", "8d", 0.2459, 0.5013, 0.373], ["F", "4c", 0.2902, 0.25, 0.3186], ["F", "4c", 0.303, 0.25, 0.9256], ["F", "8d", 0.0879, 0.055, 0.3593], ["F", "8d", 0.0964, 0.0578, 0.89], ["F", "8d", 0.242, 0.0627, 0.6231]], "relaxed_in": "r²SCAN", "starting_structure": "a calculated one from the Materials Cloud three-dimensional crystals database, as copied in the data set Massive Atomic Diversity"}, "ground_state": {"method": "r²SCAN", "program": "dft", "energy_above_hull_meV_per_atom": 1, "magnetic_order": "none"}, "notes_on_the_results": {"notes": ["The conductivity isn't settled, since at 300 K the calculated widths of its phonons are on average 8.7% of their frequencies, and we trust this perturbation theory only up to 8%. The fitted force constants give no imaginary phonon.", "The solution itself came to 1.08 W/(m K), as a mean over directions. That and the figures below may be far off, and count as no values. In our tests, crystals that were too anharmonic mostly came out at 0.4 to 0.9 times their measured conductivities, but CuI at 4 times. The force constants were fitted to the forces in 36 randomly displaced supercells, with Born charges found by perturbation theory with r²SCAN.", "By direction, the solution came to 0.74 W/(m K) along a, 1.28 along b and 1.21 along c.", "The heat capacity is 2.17 MJ/(m³ K). In displacements as large as classical thermal motion's, the cubic forces are 24% of the harmonic ones. The strongest bonds set that figure, which says little of a loosely held atom. Over all the modes, most of which carry little heat, the phonons' widths are on average 8.7% of their frequencies. Four-phonon collisions make 24% of the scattering of those that carry the heat.", "Half of the heat is carried by phonons below 41 cm⁻¹, and nine tenths below 414, in a spectrum that reaches 559 and whose widest gap runs from 331 to 395. Half is carried by free paths of over 4.9 nm, in modes that hold 1.0% of the heat capacity. Half is carried by phonons that are faster than 1.8 km/s, and half by those that live longer than 2.6 ps. These medians follow whichever modes still carry the heat, so more scattering can raise them.", "By frequency, in steps of 50 cm⁻¹ from zero, the shares of the heat are 61, 16, 4, 3, 2, 2, 1, 0, 4 and 4%, with 3% above 500. By branch, counted from the lowest at each wavevector, the first 6 carry 25, 15, 9, 7, 5 and 2%, and the other 138 together 38%.", "These are the 8 modes with the largest shares of the heat on this mesh of 105 wavevectors, each with its number of equivalent wavevectors, its frequency, speed and lifetime, and their joint share: branch 1 at q = (1/3, 0, 0), ×2, 15 cm⁻¹, 1.5 km/s, 60 ps, 5.0%; branch 3 at q = (0, 1/7, 0), ×2, 29 cm⁻¹, 4.7 km/s, 9.8 ps, 4.2%; branch 1 at q = (0, 0, 1/5), ×2, 13 cm⁻¹, 1.7 km/s, 43 ps, 4.0%; branch 2 at q = (1/3, 1/7, 0), ×4, 25 cm⁻¹, 2.2 km/s, 13 ps, 3.6%; branch 1 at q = (1/3, 1/7, 0), ×4, 19 cm⁻¹, 1.6 km/s, 19 ps, 2.8%; branch 1 at q = (1/3, 1/7, 1/5), ×8, 26 cm⁻¹, 1.8 km/s, 7.6 ps, 2.2%; branch 2 at q = (0, 1/7, 1/5), ×4, 32 cm⁻¹, 3.3 km/s, 4.1 ps, 2.2%; branch 2 at q = (1/3, 1/7, 1/5), ×8, 37 cm⁻¹, 2.7 km/s, 3.2 ps, 2.1%. The modes nearest Γ also stand for the longer waves that the mesh misses, so their shares, and those of the lowest frequencies, depend on the mesh. The four-phonon rates are sampled at random, so the lifetime and share of a mode that is scattered mostly that way can be far off.", "It would be 22% higher without four-phonon scattering, the same with one isotope of each element, and the same by relaxation times, which treat every collision as resisting the flow. Tunnelling between modes gives 42% of it, or 0.45 W/(m K), which is left out of the shares of the heat above. Our own correction for the longest sound waves, which phono3py's mesh samples poorly, gives 9% of the conductivity. In grains of 100 nm, whose walls scatter every phonon, it is 0.99 W/(m K), or 92% as much. That includes 0.45 W/(m K) of tunnelling, which was calculated again with the walls' scattering added to the modes' widths. Of the heat in those grains, tunnelling aside, half is carried below 45 cm⁻¹ and nine tenths below 431, and the lowest three branches carry 42%. With tunnelling, the conductivity within such a grain is 0.64 W/(m K) along a, 1.19 along b and 1.14 along c. Tunnelling isn't calculated again for the mean values without four-phonon scattering and with one isotope of each element, but is held at 0.45 W/(m K).", "By the fitted force constants, the lowest optical mode at Γ is 31 cm⁻¹, moving the atoms mostly along c, with 60% of its kinetic energy on In, 30% on F and 10% on K; and the lowest mode of the waves that double the cell, at q = (1/2, 0, 0), is 21 cm⁻¹, moving the atoms mostly along c, with 54% of its kinetic energy on In, 32% on F and 14% on K. Under 40 cm⁻¹ the fit can be off by tens of cm⁻¹, and can hide a weak instability. A mode can be low because its atoms are heavy, so these shares needn't show which atom is held most loosely.", "At 300 K its phonons are strongly damped. Heat then also shifts their frequencies, which is left out, and can change the value by a third or more.", "A separate calculation of its harmonic spectrum, by frozen waves, found no imaginary mode at its own wavevectors."]}, "run_times": {"this_property": ["Drawing of randomly displaced supercells: 3 s on 4 vCPUs (AMD EPYC).", "r²SCAN single point, 40 runs: from 9 s (144 atoms, 2 k-points) to 72 s (240 atoms, 2 k-points) on 16 vCPUs, summing to 18 min.", "r²SCAN DFPT permittivity and Born charges with their ground state (48 atoms, 18 k-points, further k-points of its own for the field's response): 27 s on 16 vCPUs (AMD EPYC).", "phono3py and FourPhonon, phonon Boltzmann transport with three-phonon scattering and randomly sampled four-phonon processes, after a fit of force constants to given forces (48 atoms, 105 three-phonon q-points): 12 min on 16 vCPUs (AMD EPYC).", "Together these used 7.9 vCPU-hours."]}}